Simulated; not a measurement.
{"formula": "GeO2", "space_group": "P3_121", "property": "a dopant's or impurity's charge states, levels and formation energy", "of": {"defect": "Ta on Ge's site"}, "series": ["Guests on Ge's site in GeO2 (P3_121)", "Ta on Ge's site in different crystals"], "results": {"r²SCAN": {"method": {"name": "r²SCAN supercell at one k-point, searched from several starting structures in PBEsol, corrected for its size, and set against HSE06's band edges, with the energies of the states that are stable or nearly so from a larger supercell of 162 atoms", "program": "VASP 6.6.1 for the supercells and the alignment of the band edges, and our DFT code for the host's permittivities, gap in HSE06 and competing phases, with our own scripts for the search, the relaxations and the size correction", "known_error": "As it's run here, against 33 measured levels of 4d and 5d metals on a site (21 in Si or Ge), this method was 0.18 eV off on average, or 14% of the gap (35% at worst), and mostly too high, where guessing mid-gap is 26% off. Any that it didn't find in the gap (5) count as at its edge. That passed our mark. As it's run here, 16 levels of single donors were 0.12 eV from measured ones on average, or 39% of their mean depth. It gave no value for 4 more, which may be the harder ones. The tests of the method as it's run here weren't blind: the calculation, and our rules for which values count, were refined after results on those cases had been seen, though nothing was fitted to them. With earlier builds and no larger supercell, a blind test missed our pass mark on 20 donors, whose depths were 0.15 eV from measured ones on average (75% of the mean depth). Formation energies were checked only for 8 interstitial 3d metals in Si, and were 0.43 eV (16%) from measured ones on average, and mostly too low.", "formation_energies": "They are VASP's, all raised by 0.02 eV, which is our DFT code's difference from it on single points at a charge of +1, each with its own elements. That is because VASP's PAW files here are lighter. At a charge of −1 the shifted energy still lies about 0.14 eV below our DFT code's."}, "values": {"host_band_gap_in_HSE06_eV": 5.49, "stable_charges": [1, -1], "transition_levels": [{"charges": "+1/-1", "above_valence_band_eV": 4.74, "below_conduction_band_eV": 0.74}], "formation_energy_with_fermi_level_at_valence_band_top_eV": {"+1": -2.92, "-1": 6.57}, "formation_energy_with_fermi_level_in_mid_gap_eV": -0.18, "growth_for_these_energies": {"favours_the_defect": "most", "chemical_potentials_from_elements_at_0_K_eV": {"Ta": -4.21, "Ge": 0.0}, "in_equilibrium_with": ["elemental Ge", "solid Ta₂O₅ (structure by analogy)"]}}, "bader_charges": {"method": "Bader's partition of r²SCAN's density in our DFT code, on VASP's structures and spins, in units of e. They are usually much smaller than formal charges.", "by_the_cell's_charge": {"+1": {"guest": 2.96, "atom_that_it_replaces": 2.53, "nearest_neighbours": [{"element": "O", "count": 4, "mean_charge": -1.2, "in_the_perfect_crystal": -1.27}]}, "−1": {"guest": 3.0, "atom_that_it_replaces": 2.53, "nearest_neighbours": [{"element": "O", "count": 5, "mean_charge": -1.25, "in_the_perfect_crystal": -1.27}]}}}, "second_code": {"method": "Our DFT code repeated the stable states in r²SCAN as single points on VASP's structures and spins, with its own PAW files and its own energies of the elements. It then searched each for a lower electronic state, with the spin free and the atoms held. The structures, the band edges, any change in a larger supercell and any hydrogen-like estimate are taken from the first calculation, so those aren't checked.", "levels_above_valence_band": {"(+1/−1)": {"VASP_eV": 4.74, "dft_eV": 4.82, "difference_as_percent_of_the_gap": 1.3}}, "formation_energy_from_the_elements_in_mid_gap": {"VASP_eV": -4.41, "dft_eV": -4.39, "difference_as_percent": 0.5}, "search_by_charge": {"+1": "It found no state more than 0.05 eV lower.", "−1": "It found no state more than 0.05 eV lower."}}}, "HSE06": {"method": {"name": "HSE06 supercell at one k-point, with the atoms relaxed from where r²SCAN left them after a search in PBEsol, and corrected for its size, with r²SCAN's changes of energy in a larger supercell of 162 atoms", "program": "Our DFT code, after the semilocal runs in VASP 6.6.1, with our own scripts for the search, the relaxations and the size correction", "known_error": "As it's run here, against 33 measured levels of 4d and 5d metals on a site (21 in Si or Ge), this method was 0.12 eV off on average, or 10% of the gap (32% at worst), and mostly too high, where guessing mid-gap is 26% off. Any that it didn't find in the gap (6) count as at its edge. That passed our mark. As it's run here, 19 levels of single donors were 0.10 eV from measured ones on average, or 32% of their mean depth. It gave no value for 1 more, which may be the harder ones. The tests of the method as it's run here weren't blind: the calculation, and our rules for which values count, were refined after results on those cases had been seen, though nothing was fitted to them. With an earlier build of VASP, no larger supercell and the atoms held, a blind test missed our pass mark on 20 donors, whose depths were 0.13 eV from measured ones on average (59% of the mean depth)."}, "values": {"host_band_gap_eV": 5.59, "stable_charges": [1, -1], "transition_levels": [{"charges": "+1/-1", "above_valence_band_eV": 4.92, "below_conduction_band_eV": 0.67}]}}, "DD-RSH-CAM": {"method": {"name": "DD-RSH-CAM supercell at one k-point, with the atoms relaxed from where r²SCAN left them after a search in PBEsol, and corrected for its size, with r²SCAN's changes of energy in a larger supercell of 162 atoms", "program": "Our DFT code, after the semilocal runs in VASP 6.6.1, with our own scripts for the search, the relaxations and the size correction", "known_error": "As it's run here, against 31 measured levels of 4d and 5d metals on a site (21 in Si or Ge), this method was 0.17 eV off on average, or 13% of the gap (32% at worst), and mostly too high, where guessing mid-gap is 25% off. Any that it didn't find in the gap (6) count as at its edge. That passed our mark. It gave no value for 2 more. As it's run here, 20 levels of single donors were 0.15 eV from measured ones on average, or 50% of their mean depth, and mostly too deep. The tests of the method as it's run here weren't blind: the calculation, and our rules for which values count, were refined after results on those cases had been seen, though nothing was fitted to them. With an earlier build of VASP, no larger supercell and the atoms held, a blind test missed our pass mark on 17 donors, whose depths were 0.19 eV from measured ones on average (79% of the mean depth)."}, "values": {"host_band_gap_eV": 8.38, "stable_charges": [1, -1], "transition_levels": [{"charges": "+1/-1", "above_valence_band_eV": 6.79, "below_conduction_band_eV": 1.59}]}}}, "agreement": "The functionals r²SCAN, HSE06 and DD-RSH-CAM agree that this defect can turn positive (a donor level) or negative (an acceptor level), and that it is stable at a charge of +1 and −1. A level counts here however deep it is, and needn't dope the crystal. The one level that can be compared is (+1/−1): r²SCAN, HSE06 and DD-RSH-CAM put it 86%, 88% and 81% of the way up their gaps, and differ by 7% of the gap. These results aren't independent: the hybrids start from r²SCAN's structures and spins, or from each other's, and try no other charge, and r²SCAN takes HSE06's band edges.", "formation_energy_from_the_elements_in_mid_gap": {"about": "The guest comes from its element at 0 K, and any atom that it replaces returns to its own, so no compound limits their chemical potentials. The Fermi level is in the middle of HSE06's gap, and each method has its own lowest charge there. The elements have r²SCAN's structures and magnetic orders in each method, but for weak moments and moves worth under 0.05 eV, and any change that r²SCAN found in a larger supercell is added in each. Unless it's noted otherwise, the r²SCAN and rev-vdW-DF2 values are VASP's, shifted by our DFT code's difference from it on single points in r²SCAN. The HSE06 value comes from the same code and supercells as its levels, with no dispersion forces. The rev-vdW-DF2 value comes from single points in VASP on r²SCAN's structures and spins, at each charge within 0.5 eV of the lowest in r²SCAN. HSE06's and rev-vdW-DF2's formation energies haven't been checked against measurements. HSE06's value rests on elemental Ta, and a hybrid is poorly suited to a metal with partly filled d bands.", "r²SCAN": {"program": "VASP, shifted towards our DFT code", "charge": 1, "energy_eV": -4.39}, "HSE06": {"program": "our DFT code", "charge": 1, "energy_eV": -4.13, "by_charge_with_fermi_level_at_valence_band_top_eV": {"+1": -6.93, "−1": 2.91}}, "rev-vdW-DF2": {"program": "VASP, shifted towards our DFT code", "charge": 1, "energy_eV": -4.29}, "agreement": {"on_the_sign": "they agree", "spread_eV": 0.26, "spread_as_percent_of_the_mean_size": 6}}, "explaining_quantities": {"about": "These are for the first supercell, and the charges that came out stable, except those whose energy is only an estimate. Each functional relaxes from the last one's structure, and stops once it's predicted to gain under 8 meV more (16 in r²SCAN, after its first step), so distances may be a few hundredths of an Å off its own minimum, or still the last one's. One k-point can split bonds that should be equal, by as much as 6% for a soft centre in a narrow gap, and so a splitting of that size doesn't show a real distortion. A guest's move off its site may be false too. Orbitals are Kohn–Sham ones at the supercell's one k-point, which misses the band edges, and count from that functional's own valence-band top with no correction for the cell's charge, so they aren't transition levels. The nearest atoms needn't all be bonded.", "host_band_edges_on_r²SCAN's_structure_with_the_mean_potentials_aligned": {"r²SCAN": {"valence_band_top_eV": 0.0, "conduction_band_bottom_eV": 4.24}, "HSE06": {"valence_band_top_eV": -0.88, "conduction_band_bottom_eV": 4.61}}, "host_static_permittivity_in_r²SCAN_principal_values": [5.9, 5.9, 6.0], "r²SCAN": {"moments_and_shares": "within VASP's atomic spheres", "nearest_atoms_of_the_replaced_atom_Å": {"O": [1.76, 1.76, 1.77, 1.77]}, "by_charge": {"+1": {"nearest_atoms_Å": {"O": [1.86, 1.86, 1.86, 1.86]}, "guest_off_its_site_Å": 0.06, "largest_move_of_a_host_atom_Å": 0.2, "the_cell's_moment_μB": 0, "highest_filled_orbital": {"eV": 0.01, "percent_on_the_guest": 0}, "lowest_empty_orbital": {"eV": 4.51, "percent_on_the_guest": 2}}, "-1": {"nearest_atoms_Å": {"O": [1.89, 1.89, 1.89, 1.91, 1.98]}, "guest_off_its_site_Å": 0.4, "largest_move_of_a_host_atom_Å": 1.35, "the_cell's_moment_μB": 0, "highest_filled_orbital": {"eV": 1.66, "percent_on_the_guest": 3}, "lowest_empty_orbital": {"eV": 4.67, "percent_on_the_guest": 1}}}}, "HSE06": {"moments_and_shares": "Hirshfeld's and Voronoi's, in our DFT code", "nearest_atoms_of_the_replaced_atom_Å": {"O": [1.74, 1.74, 1.74, 1.74]}, "by_charge": {"+1": {"nearest_atoms_Å": {"O": [1.83, 1.84, 1.84, 1.84]}, "guest_off_its_site_Å": 0.06, "largest_move_of_a_host_atom_Å": 0.19, "the_cell's_moment_μB": 0, "highest_filled_orbital": {"eV": -0.04, "percent_on_the_guest": 0}, "lowest_empty_orbital": {"eV": 6.07, "percent_on_the_guest": 1}}, "-1": {"nearest_atoms_Å": {"O": [1.87, 1.88, 1.89, 1.89, 1.97]}, "guest_off_its_site_Å": 0.42, "largest_move_of_a_host_atom_Å": 1.4, "the_cell's_moment_μB": 0, "highest_filled_orbital": {"eV": 2.06, "percent_on_the_guest": 2}, "lowest_empty_orbital": {"eV": 6.22, "percent_on_the_guest": 1}}}}, "DD-RSH-CAM": {"moments_and_shares": "Hirshfeld's and Voronoi's, in our DFT code", "nearest_atoms_of_the_replaced_atom_Å": {"O": [1.71, 1.71, 1.72, 1.72]}, "by_charge": {"+1": {"nearest_atoms_Å": {"O": [1.82, 1.82, 1.82, 1.82]}, "guest_off_its_site_Å": 0.06, "largest_move_of_a_host_atom_Å": 0.19, "the_cell's_moment_μB": 0, "highest_filled_orbital": {"eV": -0.07, "percent_on_the_guest": 0}, "lowest_empty_orbital": {"eV": 8.86, "percent_on_the_guest": 2}}, "-1": {"nearest_atoms_Å": {"O": [1.85, 1.86, 1.86, 1.88, 1.96]}, "guest_off_its_site_Å": 0.44, "largest_move_of_a_host_atom_Å": 1.47, "the_cell's_moment_μB": 0, "highest_filled_orbital": {"eV": 2.72, "percent_on_the_guest": 2}, "lowest_empty_orbital": {"eV": 9.04, "percent_on_the_guest": 1}}}}}, "structure": {"host": {"relaxed_in": "r²SCAN", "relaxed_by": "our DFT code", "cell": {"a": 4.988, "c": 5.674}, "sites": [["Ge", "3a", 0.4511, 0, "1/3"], ["O", "6c", 0.093, 0.6968, 0.4232]], "starting_structure": "a measured one from the Crystallography Open Database"}, "defect_in_r²SCAN": {"supercell_vectors_Å": [[-4.988, -8.639, 0.0], [-9.975, 0.0, 0.0], [0.0, 0.0, -11.349]], "the_16_nearest_atoms_from_the_guest_by_charge_Å": {"+1": [["O", 1.11, 0.47, 1.42], ["O", -1.04, 1.4, -0.63], ["O", 1.11, -0.47, -1.42], ["O", -1.05, -1.4, 0.64], ["O", -1.57, -1.7, -2.33], ["O", -1.57, 1.7, 2.33], ["Ge", 1.78, -2.03, -1.96], ["Ge", 1.78, 2.03, 1.96], ["Ge", -0.84, 2.53, -2.02], ["Ge", -0.84, -2.52, 2.02], ["O", 1.52, -2.96, -0.49], ["O", 1.51, 2.97, 0.5], ["O", 0.87, -2.63, 2.4], ["O", 0.87, 2.63, -2.39], ["O", -1.64, 1.75, -3.37], ["O", -1.64, -1.75, 3.38]], "-1": [["O", -1.22, 0.65, 1.29], ["O", -0.76, 1.25, -1.2], ["O", 1.46, 0.31, 1.16], ["O", -0.64, -1.78, 0.24], ["O", 1.22, -0.53, -1.47], ["Ge", 1.93, 1.9, 1.77], ["Ge", -0.54, -2.7, 1.75], ["O", 1.75, 2.85, 0.25], ["O", -1.35, -1.72, -2.58], ["Ge", 1.95, -1.99, -2.03], ["Ge", -0.46, 2.51, -2.35], ["Ge", -2.63, 1.73, 1.76], ["O", 1.82, -3.17, -0.71], ["O", 1.15, -2.78, 2.24], ["O", -1.33, -1.86, 3.08], ["O", -3.54, -0.41, -1.43]]}}}, "notes": {"on all the methods": ["Charges from +1 to −1 were calculated, in a supercell of 72 atoms whose images lie 10.0 Å apart. There, at one mean-value k-point, away from Γ, VASP relaxed 37 defect structures with PBEsol, and then, with r²SCAN, the best at each charge that the defect held. A relaxation stops, often at its first step in the second functional, once it is predicted to gain under 4 meV more in the first or 8 meV in the second (16 after its first step), and that gain is counted. One that runs out of steps may have up to 50 meV left. The size correction (after Kumagai and Oba) uses a static permittivity of 5.9 to 6.0 by axis. Of the structures in PBEsol, 24 began from random distortions, at charges of +1 and −1, and eleven of these came to no usable end. Where PBEsol left other forms near the best there, the lowest few were relaxed in r²SCAN too. Last, two in PBEsol began from the best structure of a nearby charge. That stage found no clearly lower state that is counted.", "Only the nearest neighbours are listed, so longer bonds may be left out.", "Every value leaves out spin–orbit coupling, which in r²SCAN hardly changes the host's gap. It is strong in the 5d shell of Ta, so any level or spin that involves that shell is less sure.", "The host was relaxed with its symmetry kept. On a coarser k-mesh that both codes took, VASP's gap with the supercell's PAW files differs from our DFT code's in HSE06 by −0.032 eV (−0.6%), and in DD-RSH-CAM by −0.039 eV (−0.5%).", "DD-RSH-CAM's share of exact exchange comes from the electronic permittivity in r²SCAN, and wasn't made self-consistent. Fitted to the screening in the random-phase approximation on r²SCAN's bands, its inverse range is 1.37 Å⁻¹.", "The search can still miss a lower structure. In 91 settled defects of a random sample, twelve further random starting structures at each charge that they held lowered the least energy at some Fermi level by over 0.1 eV in 11, in r²SCAN's first supercell. The median of those falls was 0.4 eV (17% of the gap), and the largest 1.9 eV. Counting unstable charges too, 27 of 424 states fell by over 0.1 eV. This record's values include no such further random structures.", "To scale any error here, 0.1 eV is 1.8% of this crystal's gap in HSE06. The tests and other runs of ours that the methods' notes cite mostly used earlier builds of the programs."], "on r²SCAN": ["Aligned by the mean electrostatic potential, HSE06's valence-band top lies 0.88 eV below r²SCAN's, and its conduction-band bottom 0.37 eV above r²SCAN's, whose gap is 4.24 eV with the supercell's settings. Unless it is said below, a deep level stays put while those edges move, so its depth changes by that edge's shift.", "With r²SCAN, VASP also relaxed the states that are stable or nearly so in a larger supercell, of 162 atoms whose images lie 14.3 Å apart, and corrected them likewise. That changed their energies by 0.00 eV at +1, −0.02 eV at 0 with the electron trapped and +0.10 eV at −1. The results include those changes, while the structures and the relaxation that follows a capture are the first cell's. Any other charge takes the change of the nearest one that was repeated without a trapped carrier. Counting from the valence-band top, the first cell alone gave (+1/−1) at 4.69 eV.", "The level (+1/−1) takes more than one electron at once (negative U), and there the charge 0 lies 0.38 eV higher with its electron self-trapped (and its self-interaction taken out).", "At a charge of +1, it has 4 O at 1.86 Å, where Ge had 4 O at 1.75 Å. At a charge of −1, it has 5 O at 1.89 to 1.98 Å, where Ge had 4 O at 1.75 Å, and lies 0.4 Å off the site, and one O atom has moved 1.4 Å towards the defect's site.", "The following capture's numbers are only for information, and aren't settled, since one of its two states is never stable. At a charge of 0 the defect can capture a hole from the valence-band top, which frees 5.12 eV. The atoms then move, by 3.7 amu^½ Å in mass-weighted distance, and give 1.33 eV to phonons, so the emission peaks at 3.79 eV. Of that relaxation, 0.35 eV is the correction for the cell's size, mostly for the ions' polarisation beyond it. The motion and its forces are only those within the cell. By the forces that set off that motion, the phonons' mean energy is 72 meV, and so the Huang–Rhys factor is 19. That makes the band 0.73 eV wide at half its height in the cold, and 0.77 eV at 300 K. The two states' parabolas cross 2.7 eV up, which is the classical barrier to capture without light. Any error in HSE06's gap passes into these energies. This capture is at the level (+1/0), 5.12 eV above the valence-band top and 0.36 eV below the conduction-band bottom. That isn't among the levels above, since the state at a charge of 0 misses being stable by 0.38 eV where it comes nearest. In that state the electron traps itself. 76% of its orbital is on one Ta. The Ta's 4 bonds to O, of 1.86 Å, lengthen by 0.06 Å.", "Where Ta has a partly filled d or f shell, its levels are less sure, since r²SCAN misplaces such a shell. At a charge of −1 the extra electrons spread widely from each of the search's usual starting structures that settled in PBEsol, whose conduction band lies too low. So four distorted starting structures were relaxed again at a k-point where that band lies 0.94 eV higher. The lowest structure that kept those electrons localised was relaxed in r²SCAN at the usual k-point, and kept them there too.", "With the Fermi level at the valence-band top, the formation energy is 2.20 eV at a charge of 0. By these runs that charge is never stable.", "O₂ is taken as no richer than at 1000 K and 1 bar, and all else is at 0 K. With the Fermi level less than 2.92 eV above the valence-band top its energy is below zero, so it would form until it had pushed the Fermi level back.", "HSE06 often makes so wide a gap too narrow, by a few tenths of an eV or, in the widest, by over 2 eV, so levels may lie further from one edge or both than is given, and one just inside the true gap may be missed. The edges' error also passes into the formation energies of charged states, and of those with a shallow or localised carrier.", "The chemical potentials rest on energies at 0 K in r²SCAN, by our DFT code, of the elements, the host and any competing phases, each relaxed within its symmetry and searched for lower magnetic states in small cells. Those phases were picked from lists of known and predicted crystals by earlier calculations and learned potentials' estimates, so one may have been missed. Unmeasured cells that seem to be only the host with a little of the guest weren't counted."], "on HSE06": ["Our DFT code then relaxed the perfect cell and three of the defect's structures in HSE06, on the same lattice. The perfect cell's atoms moved by up to 0.06 Å, which gained 0.86 eV, and the defect's structures were given the same moves beforehand. The valence-band top and the gap of 5.58 eV are HSE06's by our DFT code for the crystal's own cell, whose atoms were relaxed likewise, but on a k-mesh and with its symmetry kept. That widened the gap by 0.10 eV.", "At each structure's end our DFT code searched for a lower electronic state, with the net spin free. The atoms were held in that search, so it can miss a state that is lower only once they have moved. For the states that count it found none more than 0.03 eV lower.", "With r²SCAN, VASP also relaxed the states that are stable or nearly so in a larger supercell, of 162 atoms whose images lie 14.3 Å apart, and corrected them likewise. That changed their energies by 0.00 eV at +1, −0.02 eV at 0 and +0.10 eV at −1. HSE06 wasn't run in that cell, and its energies at those charges are given the same changes. Any other charge takes the change of the nearest one that was repeated without a trapped carrier. Where its own electron is spread and not trapped, that state takes the change of the one without it.", "As the Fermi level rises through the gap, the defect's charge goes from +1 to −1. (+1/−1) lies 4.92 eV above the valence-band top and 0.67 eV below the conduction-band bottom. It takes more than one electron at once (negative U), and there the charge 0 lies 0.51 eV higher by a hydrogen-like estimate.", "Counting from the valence-band top, the study from r²SCAN's energies, in HSE06's gap of 5.49 eV on r²SCAN's structure, has (+1/−1) at 4.74 eV.", "At a charge of +1, it has 4 O at 1.84 Å, where Ge had 4 O at 1.72 Å. At a charge of −1, it has 5 O at 1.87 to 1.97 Å, where Ge had 4 O at 1.72 Å, and lies 0.4 Å off the site, and one O atom has moved 1.4 Å towards the defect's site.", "The defect's own relaxation in HSE06 gained 0.01 eV at +1, 0.04 eV at 0 and 0.11 eV at −1.", "Where Ta has a partly filled d or f shell, its levels are less sure, since its starting structures and spins come from semilocal functionals, and a hybrid too can misplace such a shell. At a charge of −1 the extra electrons spread widely from each of the search's usual starting structures that settled in PBEsol, whose conduction band lies too low. So four distorted starting structures were relaxed again at a k-point where that band lies 0.94 eV higher. The lowest structure that kept those electrons localised was relaxed in r²SCAN at the usual k-point, and kept them there too.", "HSE06 often makes so wide a gap too narrow, by a few tenths of an eV or, in the widest, by over 2 eV, so levels may lie further from one edge or both than is given, and one just inside the true gap may be missed."], "on DD-RSH-CAM": ["Our DFT code then relaxed the perfect cell and three of the defect's structures in DD-RSH-CAM, on the same lattice. The perfect cell's atoms moved by up to 0.12 Å, which gained 3.44 eV, and the defect's structures were given the same moves beforehand. The valence-band top and the gap of 8.38 eV are DD-RSH-CAM's by our DFT code for the crystal's own cell, whose atoms were relaxed likewise, but on a k-mesh and with its symmetry kept. That widened the gap by 0.43 eV. DD-RSH-CAM's share of exact exchange falls from 100% at short range to 34% at long range, which is the inverse of the crystal's electronic permittivity, and is half way between at 0.3 Å.", "At each structure's end our DFT code searched for a lower electronic state, with the net spin free. The atoms were held in that search, so it can miss a state that is lower only once they have moved. For the states that count it found none more than 0.03 eV lower.", "With r²SCAN, VASP also relaxed the states that are stable or nearly so in a larger supercell, of 162 atoms whose images lie 14.3 Å apart, and corrected them likewise. That changed their energies by 0.00 eV at +1, −0.02 eV at 0 and +0.10 eV at −1. DD-RSH-CAM wasn't run in that cell, and its energies at those charges are given the same changes. Any other charge takes the change of the nearest one that was repeated without a trapped carrier. Where its own electron is spread and not trapped, that state takes the change of the one without it.", "As the Fermi level rises through the gap, the defect's charge goes from +1 to −1. (+1/−1) lies 6.79 eV above the valence-band top and 1.59 eV below the conduction-band bottom. It takes more than one electron at once (negative U), and there the charge 0 lies 0.42 eV higher.", "Counting from the valence-band top, the study from r²SCAN's energies, in HSE06's gap of 5.5 eV, has (+1/−1) at 4.74 eV. That puts (+1/−1) 0.74 eV below HSE06's conduction-band bottom.", "At a charge of +1, it has 4 O at 1.82 Å, where Ge had 4 O at 1.70 Å. At a charge of −1, it has 5 O at 1.85 to 1.96 Å, where Ge had 4 O at 1.70 Å, and lies 0.4 Å off the site, and one O atom has moved 1.5 Å towards the defect's site.", "The defect's own relaxation in DD-RSH-CAM gained 0.03 eV at +1, 0.09 eV at 0 and 0.41 eV at −1.", "The following capture's numbers are only for information, and aren't settled, since one of its two states isn't counted as stable. At a charge of −1 the defect can capture a hole from the valence-band top, which frees 6.37 eV. The atoms then move, by 12.1 amu^½ Å in mass-weighted distance, and give 2.73 eV to phonons, so the emission peaks at 3.63 eV. Of that relaxation, 0.21 eV is the correction for the cell's size, mostly for the ions' polarisation beyond it. The motion and its forces are only those within the cell. Any error in DD-RSH-CAM's gap passes into these energies. So this capture's relaxation may include a step from one well to another, which one pair of parabolas doesn't describe, and no phonon energy, Huang–Rhys factor, barrier or width is given. This capture is at the level (0/−1), 6.37 eV above the valence-band top and 2.01 eV below the conduction-band bottom. That isn't among the levels above, since the state at a charge of 0 misses being stable by 0.42 eV where it comes nearest. In that state, with one unpaired electron and 76% of the atoms' spin on one Ta, it has 4 O at 1.90 Å, where Ge had 4 O at 1.70 Å.", "Where Ta has a partly filled d or f shell, its levels are less sure, since its starting structures and spins come from semilocal functionals, and a hybrid too can misplace such a shell. At a charge of −1 the extra electrons spread widely from each of the search's usual starting structures that settled in PBEsol, whose conduction band lies too low. So four distorted starting structures were relaxed again at a k-point where that band lies 0.94 eV higher. The lowest structure that kept those electrons localised was relaxed in r²SCAN at the usual k-point, and kept them there too.", "In our tests on oxides of Zn, Cd or main-group metals, DD-RSH-CAM's gap was usually wider than the measured one, in nine of them by 0.7 eV on average. So this gap may be too wide, and levels may lie nearer one edge or both than is given."]}, "run_times": ["HSE06 single point, with a search for lower states, in our DFT code (72 atoms): 205 s on 8 vCPUs (AMD EPYC).", "HSE06 relaxation, with a search for lower states, in our DFT code, 4 runs (72 atoms): 194 to 1,016 s each on 8 vCPUs (AMD EPYC, Intel Xeon).", "HSE06 band edges of the host in our DFT code (9 atoms): 13 s on 16 vCPUs (AMD EPYC).", "HSE06 relaxation of the host's own cell in our DFT code (9 atoms): 27 s on 8 vCPUs (AMD EPYC).", "HSE06 band edges of the host in our DFT code (9 atoms): 71 s on 8 vCPUs (Intel Xeon).", "DD-RSH-CAM single point, with a search for lower states, in our DFT code, 2 runs (72 atoms): 363 to 526 s each on 8 vCPUs (AMD EPYC).", "DD-RSH-CAM relaxation, with a search for lower states, in our DFT code, 4 runs (72 atoms): 320 to 3,245 s each on 8 vCPUs (AMD EPYC, Intel Xeon).", "DD-RSH-CAM band edges of the host in our DFT code (9 atoms): 24 s on 16 vCPUs (AMD EPYC).", "DD-RSH-CAM relaxation of the host's own cell in our DFT code (9 atoms): 123 s on 8 vCPUs (Intel Xeon).", "DD-RSH-CAM band edges of the host in our DFT code (9 atoms): 52 s on 8 vCPUs (Intel Xeon).", "HSE06 single point of a reference in our DFT code, 2 runs (1 to 2 atoms): 20 to 27 s each on 8 vCPUs (AMD EPYC).", "r²SCAN single point, with a search for lower states, in our DFT code, 3 runs (72 atoms): 35 to 62 s each on 8 vCPUs (AMD EPYC, Intel Xeon).", "r²SCAN single point of a reference in our DFT code, 2 runs (1 to 2 atoms): 4 s each on 8 vCPUs (AMD EPYC)."]}